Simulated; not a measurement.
{"pair": "He–Bi", "atomic_numbers": [2, 83], "series": ["Short-range repulsion between He and another atom", "Short-range repulsion between Bi and another atom"], "about": "The energy of two neutral atoms as they're pushed together, over that of the separate atoms in the same method. It sets how an ion scatters and slows in plasma etching, sputtering and implantation. Each value is that of the lowest electronic state found with the nuclei at rest. A real collision can be too fast to stay in that state, and can eject electrons, and in a solid the neighbours change the last few eV.", "method": "All-electron calculations in PySCF, spin-unrestricted, with scalar relativity (spin-free X2C), Gaussian nuclei, density fitting and no spin–orbit coupling. The basis is Dyall's uncontracted all-electron triple-zeta one, to which we added even-tempered diffuse functions, and d and f functions in its gaps. It has no counterpoise correction. Of the functionals, r²SCAN is the main one, and only ωB97M-V has a term for dispersion.", "search": "At each distance r²SCAN searched the spins and the numbers of filled σ, π, δ and φ orbitals, in the like double-zeta basis, with real orbitals and the symmetry C2v. It moved one electron at a time, tried the neighbouring distances' configurations and orbitals, and tried opposite spins on the two atoms. The other methods ranked up to twelve of its configurations within 2 eV of its lowest, in that basis. Its own lowest few and each of theirs were then run in the triple-zeta basis, where each method gives its lowest. They all start from r²SCAN's orbitals, so they can miss a state that it puts higher or lacks, as where Hartree–Fock would part the two spins further, or slide into another of the same symmetry. No solution's stability was tested, so one may be a saddle point, and too high. For each free atom, up to eight within 2 eV were run in every method. A d-block atom was also run from every high-spin filling of its s and d orbitals, and of their hybrids. Under about 100 eV, Hartree–Fock then made a like search of its own for the pair, and gives the lower of its two results. MP2 and CCSD(T) weren't run on that search's states.", "correlated_methods": "CCSD(T) is unrestricted MP2 in the triple-zeta basis, plus the difference between CCSD(T) and MP2 in the double-zeta one, without its highest empty orbitals. For the pair it's the lowest over the configurations that are lowest in r²SCAN, ωB97M-V or MP2. A run with an amplitude over 0.6 has broken down, and isn't counted, for the pair or for an atom. CCSD(T) also needs the same Hartree–Fock determinant in both bases. So under 100 eV it isn't given where a jump in the difference between their MP2 correlation energies suggests otherwise, as at about 0.2% of points. MP2 and CCSD(T) correlate the outer 23 of the 85 electrons, and are given only at distances where a gap still lies between those and the rest. In MP2 tests of four heavy pairs that freeze shallow shells, that raised the repulsion by up to 4% at 20 to 110 eV, and by up to 16% at a few eV.", "formulas": "ZBL, Kr–C and Molière aren't calculations of this pair. They're the general screened Coulomb formulas that simulators of sputtering and implantation use, with the last two on Firsov's screening length, as in SDTrimSP's manual (Mutzke et al., report IPP 2019-02).", "numerical_checks": "A sample of 89 pairs was searched again, about twice as widely. Atoms with open d shells are the hardest to search, and there is one such atom in 39 of those pairs, and two in 14. Of the sample's 1845 distances, the second search was over 0.05 eV lower at 5 (at worst by 0.08 eV, for Mg–La at 2.2 Å, or 4% of its energy of 2.11 eV), and the first at 4 (at worst by 0.12 eV, for Br–Zr at 2 Å, or 7.1% of its energy of -1.67 eV). At 24 test geometries of 12 pairs, a much finer grid, exact integrals on the same density, and dropping fewer nearly dependent functions each moved r²SCAN's repulsion by at most 0.004 eV, and at most 0.7%.", "lab_check": "This sort of pair hasn't been checked against measurements, which we have only for pairs of noble gases. Pairs of noble gases missed our check against 26 curves of 14 pairs, which were fitted to the scattering of fast beams between 1954 and 1974, and mostly come from one review (Leonas, Sov. Phys. Usp. 15, 266 (1973)). At the middles of those curves, from 0.4 to 78 eV, r²SCAN's closest approach is off by a mean 5.4% (the mark was 5%, the signed mean is +3.7% and the worst 13%), CCSD(T)'s by 5.4% and the ZBL formula's by 9.7%. In its changes between pairs, of a mean 0.61 Å, r²SCAN is off by 21% (the mark was a third), with the right sign in 219 of the 222 over 0.1 Å.", "doubts": ["All the methods lack spin–orbit coupling, which is strong in Bi. In rough tests of six pairs with W, Pt, Pb or Bi (smeared r²SCAN without spin, in the double-zeta basis), it raised the repulsion by 8 to 48% at 2 to 5 eV, and moved it by up to 5% near 35 eV, and by at most 0.6% over 200 eV. So the last few eV are probably too low, and the free atom's spin needn't be the real one's."], "free_atoms_in_r²SCAN": {"He": {"spin": 0, "highest_filled_level_eV": -16.54}, "Bi": {"spin": 3, "highest_filled_level_eV": -5.56}}, "energies_eV": [{"distance_Å": 0.1, "r²SCAN": 10046.4, "LDA": 10043.7, "PBE0": 10044.7, "ωB97M-V": 10045.0, "Hartree–Fock": 10045.7, "MP2": 10043.8, "CCSD(T)": 10044.0, "ZBL": 11161.0, "Kr–C": 10450.7, "Molière": 9998.8}, {"distance_Å": 0.125, "r²SCAN": 6831.9, "LDA": 6829.2, "PBE0": 6830.3, "ωB97M-V": 6830.6, "Hartree–Fock": 6831.1, "MP2": 6829.1, "CCSD(T)": 6829.3, "ZBL": 7691.1, "Kr–C": 7113.0, "Molière": 6817.9}, {"distance_Å": 0.15, "r²SCAN": 4854.7, "LDA": 4852.7, "PBE0": 4853.5, "ωB97M-V": 4853.7, "Hartree–Fock": 4853.9, "MP2": 4851.9, "CCSD(T)": 4852.1, "ZBL": 5565.3, "Kr–C": 5100.6, "Molière": 4901.4}, {"distance_Å": 0.2, "r²SCAN": 2710.5, "LDA": 2709.1, "PBE0": 2709.8, "ωB97M-V": 2709.9, "Hartree–Fock": 2710.1, "MP2": 2708.1, "CCSD(T)": 2708.2, "ZBL": 3203.0, "Kr–C": 2904.1, "Molière": 2822.9}, {"distance_Å": 0.25, "r²SCAN": 1687.0, "LDA": 1685.2, "PBE0": 1686.4, "ωB97M-V": 1686.6, "Hartree–Fock": 1687.5, "MP2": 1685.5, "CCSD(T)": 1685.6, "ZBL": 2001.7, "Kr–C": 1804.9, "Molière": 1794.1}, {"distance_Å": 0.3, "r²SCAN": 1125.4, "LDA": 1123.1, "PBE0": 1124.8, "ωB97M-V": 1125.1, "Hartree–Fock": 1126.6, "MP2": 1124.7, "CCSD(T)": 1124.8, "ZBL": 1322.2, "Kr–C": 1187.1, "Molière": 1217.9}, {"distance_Å": 0.35, "r²SCAN": 779.7, "LDA": 777.5, "PBE0": 779.2, "ωB97M-V": 779.4, "Hartree–Fock": 781.2, "MP2": 779.4, "CCSD(T)": 779.5, "ZBL": 909.8, "Kr–C": 812.8, "Molière": 865.4}, {"distance_Å": 0.4, "r²SCAN": 554.2, "LDA": 552.1, "PBE0": 553.8, "ωB97M-V": 553.9, "Hartree–Fock": 555.6, "MP2": 554.0, "CCSD(T)": 554.0, "ZBL": 646.4, "Kr–C": 573.7, "Molière": 635.3}, {"distance_Å": 0.45, "r²SCAN": 403.3, "LDA": 401.3, "PBE0": 402.9, "ωB97M-V": 403.0, "Hartree–Fock": 404.7, "MP2": 403.1, "CCSD(T)": 403.1, "ZBL": 471.2, "Kr–C": 415.0, "Molière": 477.4}, {"distance_Å": 0.5, "r²SCAN": 300.2, "LDA": 298.3, "PBE0": 299.8, "ωB97M-V": 299.9, "Hartree–Fock": 301.6, "MP2": 300.0, "CCSD(T)": 300.0, "ZBL": 350.9, "Kr–C": 306.3, "Molière": 365.2}, {"distance_Å": 0.6, "r²SCAN": 176.6, "LDA": 174.6, "PBE0": 176.2, "ωB97M-V": 176.4, "Hartree–Fock": 178.2, "MP2": 176.4, "CCSD(T)": 176.5, "ZBL": 204.7, "Kr–C": 175.2, "Molière": 221.7}, {"distance_Å": 0.7, "r²SCAN": 109.8, "LDA": 107.8, "PBE0": 109.5, "ωB97M-V": 109.7, "Hartree–Fock": 111.8, "MP2": 109.7, "CCSD(T)": 109.8, "ZBL": 125.7, "Kr–C": 105.5, "Molière": 139.2}, {"distance_Å": 0.8, "r²SCAN": 70.23, "LDA": 68.31, "PBE0": 69.93, "ωB97M-V": 70.04, "Hartree–Fock": 72.05, "MP2": 70.1, "CCSD(T)": 70.23, "ZBL": 80.25, "Kr–C": 66.01, "Molière": 89.41}, {"distance_Å": 0.9, "r²SCAN": 45.45, "LDA": 43.76, "PBE0": 45.18, "ωB97M-V": 45.22, "Hartree–Fock": 46.97, "MP2": 45.33, "CCSD(T)": 45.41, "ZBL": 52.76, "Kr–C": 42.56, "Molière": 58.4}, {"distance_Å": 1.0, "r²SCAN": 29.7, "LDA": 28.23, "PBE0": 29.46, "ωB97M-V": 29.46, "Hartree–Fock": 30.95, "MP2": 29.61, "CCSD(T)": 29.63, "ZBL": 35.52, "Kr–C": 28.07, "Molière": 38.64}, {"distance_Å": 1.1, "r²SCAN": 19.65, "LDA": 18.35, "PBE0": 19.44, "ωB97M-V": 19.4, "Hartree–Fock": 20.72, "MP2": 19.61, "CCSD(T)": 19.58, "ZBL": 24.39, "Kr–C": 18.84, "Molière": 25.82}, {"distance_Å": 1.2, "r²SCAN": 13.23, "LDA": 12.05, "PBE0": 13.03, "ωB97M-V": 12.97, "Hartree–Fock": 14.17, "MP2": 13.22, "CCSD(T)": 13.16, "ZBL": 17.04, "Kr–C": 12.82, "Molière": 17.41}, {"distance_Å": 1.3, "r²SCAN": 9.097, "LDA": 8.021, "PBE0": 8.908, "ωB97M-V": 8.837, "Hartree–Fock": 9.957, "MP2": 9.127, "CCSD(T)": 9.045, "ZBL": 12.08, "Kr–C": 8.822, "Molière": 11.81}, {"distance_Å": 1.4, "r²SCAN": 6.43, "LDA": 5.434, "PBE0": 6.249, "ωB97M-V": 6.162, "Hartree–Fock": 7.232, "MP2": 6.491, "CCSD(T)": 6.392, "ZBL": 8.69, "Kr–C": 6.122, "Molière": 8.065}, {"distance_Å": 1.5, "r²SCAN": 4.702, "LDA": 3.776, "PBE0": 4.527, "ωB97M-V": 4.424, "Hartree–Fock": 5.457, "MP2": 4.786, "CCSD(T)": 4.674, "ZBL": 6.329, "Kr–C": 4.278, "Molière": 5.535}, {"distance_Å": 1.6, "r²SCAN": 3.581, "LDA": 2.717, "PBE0": 3.41, "ωB97M-V": 3.291, "Hartree–Fock": 4.293, "MP2": 3.681, "CCSD(T)": 3.558, "ZBL": 4.664, "Kr–C": 3.007, "Molière": 3.815}, {"distance_Å": 1.8, "r²SCAN": 2.385, "LDA": 1.633, "PBE0": 2.218, "ωB97M-V": 2.068, "Hartree–Fock": 3.013, "MP2": 2.495, "CCSD(T)": 2.352, "ZBL": 2.615, "Kr–C": 1.506, "Molière": 1.833}, {"distance_Å": 2.0, "r²SCAN": 1.545, "LDA": 1.239, "PBE0": 1.508, "ωB97M-V": 1.545, "Hartree–Fock": 1.797, "MP2": 1.577, "CCSD(T)": 1.586, "ZBL": 1.522, "Kr–C": 0.765, "Molière": 0.892}, {"distance_Å": 2.2, "r²SCAN": 0.885, "LDA": 0.659, "PBE0": 0.855, "ωB97M-V": 0.873, "Hartree–Fock": 1.061, "MP2": 0.898, "CCSD(T)": 0.906, "ZBL": 0.915, "Kr–C": 0.393, "Molière": 0.438}, {"distance_Å": 2.4, "r²SCAN": 0.507, "LDA": 0.339, "PBE0": 0.483, "ωB97M-V": 0.492, "Hartree–Fock": 0.626, "MP2": 0.508, "CCSD(T)": 0.514, "ZBL": 0.564, "Kr–C": 0.204, "Molière": 0.217}, {"distance_Å": 2.6, "r²SCAN": 0.29, "LDA": 0.166, "PBE0": 0.271, "ωB97M-V": 0.276, "Hartree–Fock": 0.369, "MP2": 0.285, "CCSD(T)": 0.289, "ZBL": 0.356, "Kr–C": 0.106, "Molière": 0.108}, {"distance_Å": 2.8, "r²SCAN": 0.165, "LDA": 0.074, "PBE0": 0.151, "ωB97M-V": 0.155, "Hartree–Fock": 0.216, "MP2": 0.158, "CCSD(T)": 0.16, "ZBL": 0.228, "Kr–C": 0.056, "Molière": 0.054}, {"distance_Å": 3.0, "r²SCAN": 0.094, "LDA": 0.027, "PBE0": 0.083, "ωB97M-V": 0.086, "Hartree–Fock": 0.127, "MP2": 0.085, "CCSD(T)": 0.087, "ZBL": 0.148, "Kr–C": 0.029, "Molière": 0.027}, {"distance_Å": 3.25, "r²SCAN": 0.046, "LDA": 0.0, "PBE0": 0.038, "ωB97M-V": 0.041, "Hartree–Fock": 0.064, "MP2": 0.038, "CCSD(T)": 0.038, "ZBL": 0.088, "Kr–C": 0.013, "Molière": 0.012}], "closest_approach": {"about": "The turning point of a head-on collision with that energy in the centre-of-mass frame, by interpolating each method's energies.", "values": [{"energy_eV": 1, "distance_Å": {"r²SCAN": 2.157, "LDA": 2.079, "PBE0": 2.147, "ωB97M-V": 2.155, "Hartree–Fock": 2.223, "MP2": 2.162, "CCSD(T)": 2.166, "ZBL": 2.164, "Kr–C": 1.921, "Molière": 1.968}, "formulas'_errors_in_%_of_r²SCAN's_distance": {"ZBL": 0.3, "Kr–C": -11.0, "Molière": -8.8}, "of_the_methods_but_Hartree–Fock": {"spread_in_%_of_r²SCAN's_distance": 4.0, "against_ZBL": "they disagree on the sign"}}, {"energy_eV": 3, "distance_Å": {"r²SCAN": 1.683, "LDA": 1.568, "PBE0": 1.654, "ωB97M-V": 1.635, "Hartree–Fock": 1.802, "MP2": 1.703, "CCSD(T)": 1.677, "ZBL": 1.751, "Kr–C": 1.601, "Molière": 1.665}, "formulas'_errors_in_%_of_r²SCAN's_distance": {"ZBL": 4.1, "Kr–C": -4.9, "Molière": -1.1}, "of_the_methods_but_Hartree–Fock": {"spread_in_%_of_r²SCAN's_distance": 8.0, "against_ZBL": "all stop the atoms closer together"}}, {"energy_eV": 10, "distance_Å": {"r²SCAN": 1.274, "LDA": 1.245, "PBE0": 1.269, "ωB97M-V": 1.267, "Hartree–Fock": 1.299, "MP2": 1.275, "CCSD(T)": 1.273, "ZBL": 1.357, "Kr–C": 1.266, "Molière": 1.343}, "formulas'_errors_in_%_of_r²SCAN's_distance": {"ZBL": 6.5, "Kr–C": -0.6, "Molière": 5.5}, "of_the_methods_but_Hartree–Fock": {"spread_in_%_of_r²SCAN's_distance": 2.3, "against_ZBL": "all stop the atoms closer together"}}, {"energy_eV": 30, "distance_Å": {"r²SCAN": 0.998, "LDA": 0.986, "PBE0": 0.996, "ωB97M-V": 0.996, "Hartree–Fock": 1.008, "MP2": 0.997, "CCSD(T)": 0.997, "ZBL": 1.044, "Kr–C": 0.984, "Molière": 1.063}, "formulas'_errors_in_%_of_r²SCAN's_distance": {"ZBL": 4.7, "Kr–C": -1.4, "Molière": 6.5}, "of_the_methods_but_Hartree–Fock": {"spread_in_%_of_r²SCAN's_distance": 1.2, "against_ZBL": "all stop the atoms closer together"}}, {"energy_eV": 100, "distance_Å": {"r²SCAN": 0.721, "LDA": 0.716, "PBE0": 0.72, "ωB97M-V": 0.72, "Hartree–Fock": 0.725, "MP2": 0.72, "CCSD(T)": 0.721, "ZBL": 0.75, "Kr–C": 0.711, "Molière": 0.774}, "formulas'_errors_in_%_of_r²SCAN's_distance": {"ZBL": 4.1, "Kr–C": -1.3, "Molière": 7.5}, "of_the_methods_but_Hartree–Fock": {"spread_in_%_of_r²SCAN's_distance": 0.6, "against_ZBL": "all stop the atoms closer together"}}, {"energy_eV": 300, "distance_Å": {"r²SCAN": 0.5, "LDA": 0.499, "PBE0": 0.4999, "ωB97M-V": 0.5, "Hartree–Fock": 0.501, "MP2": 0.5, "CCSD(T)": 0.5, "ZBL": 0.528, "Kr–C": 0.504, "Molière": 0.538}, "formulas'_errors_in_%_of_r²SCAN's_distance": {"ZBL": 5.6, "Kr–C": 0.7, "Molière": 7.6}, "of_the_methods_but_Hartree–Fock": {"spread_in_%_of_r²SCAN's_distance": 0.2, "against_ZBL": "all stop the atoms closer together"}}, {"energy_eV": 1000, "distance_Å": {"r²SCAN": 0.3156, "LDA": 0.3153, "PBE0": 0.3156, "ωB97M-V": 0.3156, "Hartree–Fock": 0.3158, "MP2": 0.3156, "CCSD(T)": 0.3156, "ZBL": 0.3369, "Kr–C": 0.3221, "Molière": 0.3282}, "formulas'_errors_in_%_of_r²SCAN's_distance": {"ZBL": 6.7, "Kr–C": 2.0, "Molière": 4.0}, "of_the_methods_but_Hartree–Fock": {"spread_in_%_of_r²SCAN's_distance": 0.1, "against_ZBL": "all stop the atoms closer together"}}, {"energy_eV": 3000, "distance_Å": {"r²SCAN": 0.1904, "LDA": 0.1904, "PBE0": 0.1904, "ωB97M-V": 0.1904, "Hartree–Fock": 0.1904, "MP2": 0.1904, "CCSD(T)": 0.1904, "ZBL": 0.2065, "Kr–C": 0.1968, "Molière": 0.1939}, "formulas'_errors_in_%_of_r²SCAN's_distance": {"ZBL": 8.5, "Kr–C": 3.4, "Molière": 1.8}, "of_the_methods_but_Hartree–Fock": {"spread_in_%_of_r²SCAN's_distance": 0.0, "against_ZBL": "all stop the atoms closer together"}}]}, "momentum_transfer_cross_section": {"about": "The classical scattering integral of 1 − cos θ over the impact area, at that energy in the centre-of-mass frame, by our own quadrature. A calculated curve counts only where it's positive, so the pair's attraction is left out. The nuclear stopping is the energy that the moving atom loses to one at rest, integrated over the impact area, and so is that area times half its loss in a head-on collision. It's for the elements' mean masses, and leaves out electronic stopping.", "values": [{"energy_eV": 100, "area_Å²": {"r²SCAN": 2.02, "LDA": 2.0, "PBE0": 2.02, "ωB97M-V": 2.02, "Hartree–Fock": 2.05, "MP2": 2.02, "CCSD(T)": 2.02, "ZBL": 2.19, "Kr–C": 1.96, "Molière": 2.33}, "formulas'_errors_in_%_of_r²SCAN's_area": {"ZBL": 8.4, "Kr–C": -2.9, "Molière": 15.0}, "nuclear_stopping": {"He on Bi": {"energy_in_the_laboratory_eV": 102, "eV_Å²": {"r²SCAN": 7.61, "ZBL": 8.24}}, "Bi on He": {"energy_in_the_laboratory_eV": 5321, "eV_Å²": {"r²SCAN": 397.0, "ZBL": 430.0}}}}, {"energy_eV": 300, "area_Å²": {"r²SCAN": 1.03, "LDA": 1.03, "PBE0": 1.03, "ωB97M-V": 1.03, "Hartree–Fock": 1.04, "MP2": 1.03, "CCSD(T)": 1.03, "ZBL": 1.13, "Kr–C": 1.03, "Molière": 1.2}, "formulas'_errors_in_%_of_r²SCAN's_area": {"ZBL": 9.9, "Kr–C": -0.5, "Molière": 16.6}, "nuclear_stopping": {"He on Bi": {"energy_in_the_laboratory_eV": 306, "eV_Å²": {"r²SCAN": 11.6, "ZBL": 12.8}}, "Bi on He": {"energy_in_the_laboratory_eV": 15963, "eV_Å²": {"r²SCAN": 608.0, "ZBL": 668.0}}}}, {"energy_eV": 1000, "area_Å²": {"r²SCAN": 0.436, "LDA": 0.435, "PBE0": 0.436, "ωB97M-V": 0.436, "Hartree–Fock": 0.437, "MP2": 0.436, "CCSD(T)": 0.436, "ZBL": 0.491, "Kr–C": 0.448, "Molière": 0.489}, "formulas'_errors_in_%_of_r²SCAN's_area": {"ZBL": 12.4, "Kr–C": 2.7, "Molière": 11.9}, "nuclear_stopping": {"He on Bi": {"energy_in_the_laboratory_eV": 1019, "eV_Å²": {"r²SCAN": 16.4, "ZBL": 18.4}}, "Bi on He": {"energy_in_the_laboratory_eV": 53211, "eV_Å²": {"r²SCAN": 856.0, "ZBL": 963.0}}}}, {"energy_eV": 3000, "area_Å²": {"r²SCAN": 0.172, "LDA": 0.172, "PBE0": 0.172, "ωB97M-V": 0.172, "Hartree–Fock": 0.172, "MP2": 0.172, "CCSD(T)": 0.172, "ZBL": 0.2, "Kr–C": 0.182, "Molière": 0.183}, "formulas'_errors_in_%_of_r²SCAN's_area": {"ZBL": 16.1, "Kr–C": 5.9, "Molière": 6.5}, "nuclear_stopping": {"He on Bi": {"energy_in_the_laboratory_eV": 3057, "eV_Å²": {"r²SCAN": 19.4, "ZBL": 22.6}}, "Bi on He": {"energy_in_the_laboratory_eV": 159633, "eV_Å²": {"r²SCAN": 1010.0, "ZBL": 1180.0}}}}]}, "electronic_states": {"about": "In r²SCAN. The screening is the energy as a share of the bare nuclei's repulsion. The spin is the excess of electrons with one spin over those with the other, or 2S. Where S² is well over S(S + 1), the determinant mixes several spin states, and its spin needn't be the true ground state's. Other methods' spins are given where their lowest configuration's differs. A dipole is positive if the second atom's end is. The next configuration's energy is over the lowest's, and is given only where one that was run lies within 1 eV. It has to differ in its numbers of σ, π, δ or φ electrons, or of doubly filled orbitals.", "values": [{"distance_Å": 0.1, "screening": 0.42, "electrons": "30 σ, 35 π, 16 δ, 4 φ", "spin": 1, "S²": 0.76, "highest_filled_level_eV": -6.38, "dipole_D": -0.09, "next_configuration_eV": 0.5, "starts_tried": 5}, {"distance_Å": 0.125, "screening": 0.357, "electrons": "30 σ, 35 π, 16 δ, 4 φ", "spin": 1, "S²": 0.76, "highest_filled_level_eV": -6.31, "dipole_D": -0.07, "next_configuration_eV": 0.67, "starts_tried": 6}, {"distance_Å": 0.15, "screening": 0.305, "electrons": "30 σ, 35 π, 16 δ, 4 φ", "spin": 1, "S²": 0.76, "highest_filled_level_eV": -6.26, "dipole_D": -0.08, "next_configuration_eV": 0.82, "starts_tried": 6}, {"distance_Å": 0.2, "screening": 0.227, "electrons": "30 σ, 35 π, 16 δ, 4 φ", "spin": 1, "S²": 0.76, "highest_filled_level_eV": -6.23, "dipole_D": -0.14, "next_configuration_eV": 0.9, "starts_tried": 6}, {"distance_Å": 0.25, "screening": 0.176, "electrons": "30 σ, 35 π, 16 δ, 4 φ", "spin": 1, "S²": 0.76, "highest_filled_level_eV": -6.17, "dipole_D": -0.26, "starts_tried": 6}, {"distance_Å": 0.3, "screening": 0.141, "electrons": "30 σ, 35 π, 16 δ, 4 φ", "spin": 1, "S²": 0.76, "highest_filled_level_eV": -6.05, "dipole_D": -0.36, "starts_tried": 6}, {"distance_Å": 0.35, "screening": 0.114, "electrons": "30 σ, 35 π, 16 δ, 4 φ", "spin": 1, "S²": 0.76, "highest_filled_level_eV": -5.93, "dipole_D": -0.38, "starts_tried": 6}, {"distance_Å": 0.4, "screening": 0.0927, "electrons": "30 σ, 35 π, 16 δ, 4 φ", "spin": 1, "S²": 0.76, "highest_filled_level_eV": -5.87, "dipole_D": -0.36, "starts_tried": 6}, {"distance_Å": 0.45, "screening": 0.0759, "electrons": "30 σ, 35 π, 16 δ, 4 φ", "spin": 1, "S²": 0.76, "highest_filled_level_eV": -5.86, "dipole_D": -0.37, "starts_tried": 6}, {"distance_Å": 0.5, "screening": 0.0628, "electrons": "30 σ, 35 π, 16 δ, 4 φ", "spin": 1, "S²": 0.76, "highest_filled_level_eV": -5.85, "dipole_D": -0.46, "starts_tried": 6}, {"distance_Å": 0.6, "screening": 0.0443, "electrons": "30 σ, 35 π, 16 δ, 4 φ", "spin": 1, "S²": 0.76, "highest_filled_level_eV": -5.78, "dipole_D": -0.91, "starts_tried": 6}, {"distance_Å": 0.7, "screening": 0.0322, "electrons": "30 σ, 35 π, 16 δ, 4 φ", "spin": 1, "S²": 0.76, "highest_filled_level_eV": -5.55, "dipole_D": -1.55, "starts_tried": 6}, {"distance_Å": 0.8, "screening": 0.0235, "electrons": "30 σ, 35 π, 16 δ, 4 φ", "spin": 1, "S²": 0.75, "highest_filled_level_eV": -5.26, "dipole_D": -1.95, "starts_tried": 5}, {"distance_Å": 0.9, "screening": 0.0171, "electrons": "30 σ, 35 π, 16 δ, 4 φ", "spin": 1, "S²": 0.75, "highest_filled_level_eV": -5.0, "dipole_D": -1.97, "starts_tried": 5}, {"distance_Å": 1.0, "screening": 0.0124, "electrons": "30 σ, 35 π, 16 δ, 4 φ", "spin": 1, "S²": 0.75, "highest_filled_level_eV": -4.81, "dipole_D": -1.8, "starts_tried": 5}, {"distance_Å": 1.1, "screening": 0.00904, "electrons": "30 σ, 35 π, 16 δ, 4 φ", "spin": 1, "S²": 0.75, "highest_filled_level_eV": -4.67, "dipole_D": -1.6, "starts_tried": 7}, {"distance_Å": 1.2, "screening": 0.00664, "electrons": "30 σ, 35 π, 16 δ, 4 φ", "spin": 1, "S²": 0.75, "highest_filled_level_eV": -4.55, "dipole_D": -1.4, "starts_tried": 7}, {"distance_Å": 1.3, "screening": 0.00495, "electrons": "30 σ, 35 π, 16 δ, 4 φ", "spin": 1, "S²": 0.75, "highest_filled_level_eV": -4.46, "dipole_D": -1.23, "starts_tried": 8}, {"distance_Å": 1.4, "screening": 0.00377, "electrons": "30 σ, 35 π, 16 δ, 4 φ", "spin": 1, "S²": 0.75, "highest_filled_level_eV": -4.38, "dipole_D": -1.07, "starts_tried": 8}, {"distance_Å": 1.5, "screening": 0.00295, "electrons": "30 σ, 35 π, 16 δ, 4 φ", "spin": 1, "S²": 0.75, "highest_filled_level_eV": -4.32, "dipole_D": -0.93, "starts_tried": 9}, {"distance_Å": 1.6, "screening": 0.0024, "electrons": "30 σ, 35 π, 16 δ, 4 φ", "spin": 1, "S²": 0.75, "highest_filled_level_eV": -4.28, "dipole_D": -0.81, "starts_tried": 9}, {"distance_Å": 1.8, "screening": 0.0018, "electrons": "30 σ, 35 π, 16 δ, 4 φ", "spin": 1, "S²": 0.75, "highest_filled_level_eV": -4.23, "dipole_D": -0.6, "next_configuration_eV": 0.32, "starts_tried": 9}, {"distance_Å": 2.0, "screening": 0.00129, "electrons": "31 σ, 34 π, 16 δ, 4 φ", "spin": 3, "S²": 3.75, "highest_filled_level_eV": -4.2, "dipole_D": -1.56, "spin_in_other_methods": {"LDA": 1}, "next_configuration_eV": 0.35, "starts_tried": 10}, {"distance_Å": 2.2, "screening": 0.000815, "electrons": "31 σ, 34 π, 16 δ, 4 φ", "spin": 3, "S²": 3.75, "highest_filled_level_eV": -4.65, "dipole_D": -1.15, "next_configuration_eV": 0.82, "starts_tried": 11}, {"distance_Å": 2.4, "screening": 0.000509, "electrons": "31 σ, 34 π, 16 δ, 4 φ", "spin": 3, "S²": 3.75, "highest_filled_level_eV": -4.96, "dipole_D": -0.84, "starts_tried": 11}, {"distance_Å": 2.6, "screening": 0.000315, "electrons": "31 σ, 34 π, 16 δ, 4 φ", "spin": 3, "S²": 3.75, "highest_filled_level_eV": -5.18, "dipole_D": -0.6, "starts_tried": 11}, {"distance_Å": 2.8, "screening": 0.000194, "electrons": "31 σ, 34 π, 16 δ, 4 φ", "spin": 3, "S²": 3.75, "highest_filled_level_eV": -5.32, "dipole_D": -0.43, "starts_tried": 11}, {"distance_Å": 3.0, "screening": 0.000118, "electrons": "31 σ, 34 π, 16 δ, 4 φ", "spin": 3, "S²": 3.75, "highest_filled_level_eV": -5.41, "dipole_D": -0.3, "starts_tried": 11}, {"distance_Å": 3.25, "screening": 6.26e-05, "electrons": "31 σ, 34 π, 16 δ, 4 φ", "spin": 3, "S²": 3.75, "highest_filled_level_eV": -5.48, "dipole_D": -0.18, "starts_tried": 11}]}, "convergence_with_the_basis": [{"distance_Å": 0.2, "r²SCAN_eV": {"double_zeta": 2715.6, "triple_zeta": 2710.5, "quadruple_zeta": 2709.9}, "triple_over_quadruple_in_%": 0.0}, {"distance_Å": 0.5, "r²SCAN_eV": {"double_zeta": 303.0, "triple_zeta": 300.2, "quadruple_zeta": 299.3}, "triple_over_quadruple_in_%": 0.3}, {"distance_Å": 1.0, "r²SCAN_eV": {"double_zeta": 30.02, "triple_zeta": 29.7, "quadruple_zeta": 29.65}, "triple_over_quadruple_in_%": 0.1}, {"distance_Å": 1.6, "r²SCAN_eV": {"double_zeta": 3.644, "triple_zeta": 3.581, "quadruple_zeta": 3.563}, "triple_over_quadruple_in_%": 0.5}], "against_VASP": {"about": "How close VASP's PAW files can come. These are other runs than those above: r²SCAN without spin and with Fermi smearing of 0.3 eV, for the pair and its atoms, so that both codes treat spin and occupations alike. The values are free energies. VASP had its PBE-made files, a cubic box of 11 Å and the stated cutoff. Its error is against PySCF with all electrons, and includes those of its frozen cores, its overlapping spheres, its cutoff and its box, and that of PySCF's basis. The box's reached 3.5% in tests with Cs, at 3 eV. VASP's error is given as a percentage only where the all-electron repulsion is over 3 eV. A null is a run that didn't converge or finish, as VASP's may not where its spheres overlap far.", "values": [{"distance_Å": 0.6, "all_electrons_eV": 175.6, "VASP_eV": {"He and Bi at 400 eV": 72.72, "He and Bi_d at 400 eV": 158.5, "He_GW and Bi_sv_GW at 900 eV": 205.6}, "error_in_%": {"He and Bi at 400 eV": -58.6, "He and Bi_d at 400 eV": -9.8, "He_GW and Bi_sv_GW at 900 eV": 17.1}}, {"distance_Å": 0.7, "all_electrons_eV": 108.9, "VASP_eV": {"He and Bi at 400 eV": 51.91, "He and Bi_d at 400 eV": 96.41, "He_GW and Bi_sv_GW at 900 eV": 122.1}, "error_in_%": {"He and Bi at 400 eV": -52.3, "He and Bi_d at 400 eV": -11.4, "He_GW and Bi_sv_GW at 900 eV": 12.1}}, {"distance_Å": 0.8, "all_electrons_eV": 69.26, "VASP_eV": {"He and Bi at 400 eV": 37.34, "He and Bi_d at 400 eV": 57.94, "He_GW and Bi_sv_GW at 900 eV": 74.99}, "error_in_%": {"He and Bi at 400 eV": -46.1, "He and Bi_d at 400 eV": -16.3, "He_GW and Bi_sv_GW at 900 eV": 8.3}}, {"distance_Å": 0.9, "all_electrons_eV": 44.47, "VASP_eV": {"He and Bi at 400 eV": 26.68, "He and Bi_d at 400 eV": 35.53, "He_GW and Bi_sv_GW at 900 eV": 47.21}, "error_in_%": {"He and Bi at 400 eV": -40.0, "He and Bi_d at 400 eV": -20.1, "He_GW and Bi_sv_GW at 900 eV": 6.2}}, {"distance_Å": 1.0, "all_electrons_eV": 28.71, "VASP_eV": {"He and Bi at 400 eV": 18.88, "He and Bi_d at 400 eV": 22.98, "He_GW and Bi_sv_GW at 900 eV": 30.09}, "error_in_%": {"He and Bi at 400 eV": -34.2, "He and Bi_d at 400 eV": -20.0, "He_GW and Bi_sv_GW at 900 eV": 4.8}}, {"distance_Å": 1.1, "all_electrons_eV": 18.66, "VASP_eV": {"He and Bi at 400 eV": 13.35, "He and Bi_d at 400 eV": 15.74, "He_GW and Bi_sv_GW at 900 eV": 19.25}, "error_in_%": {"He and Bi at 400 eV": -28.5, "He and Bi_d at 400 eV": -15.6, "He_GW and Bi_sv_GW at 900 eV": 3.1}}, {"distance_Å": 1.2, "all_electrons_eV": 12.23, "VASP_eV": {"He and Bi at 400 eV": 9.562, "He and Bi_d at 400 eV": 11.12, "He_GW and Bi_sv_GW at 900 eV": 12.43}, "error_in_%": {"He and Bi at 400 eV": -21.8, "He and Bi_d at 400 eV": -9.1, "He_GW and Bi_sv_GW at 900 eV": 1.6}}, {"distance_Å": 1.3, "all_electrons_eV": 8.099, "VASP_eV": {"He and Bi at 400 eV": 6.981, "He and Bi_d at 400 eV": 7.85, "He_GW and Bi_sv_GW at 900 eV": 8.169}, "error_in_%": {"He and Bi at 400 eV": -13.8, "He and Bi_d at 400 eV": -3.1, "He_GW and Bi_sv_GW at 900 eV": 0.9}}, {"distance_Å": 1.4, "all_electrons_eV": 5.431, "VASP_eV": {"He and Bi at 400 eV": 5.142, "He and Bi_d at 400 eV": 5.453, "He_GW and Bi_sv_GW at 900 eV": 5.472}, "error_in_%": {"He and Bi at 400 eV": -5.3, "He and Bi_d at 400 eV": 0.4, "He_GW and Bi_sv_GW at 900 eV": 0.8}}, {"distance_Å": 1.5, "all_electrons_eV": 3.703, "VASP_eV": {"He and Bi at 400 eV": 3.761, "He and Bi_d at 400 eV": 3.759, "He_GW and Bi_sv_GW at 900 eV": 3.732}, "error_in_%": {"He and Bi at 400 eV": 1.6, "He and Bi_d at 400 eV": 1.5, "He_GW and Bi_sv_GW at 900 eV": 0.8}}, {"distance_Å": 1.6, "all_electrons_eV": 2.582, "VASP_eV": {"He and Bi at 400 eV": 2.706, "He and Bi_d at 400 eV": 2.619, "He_GW and Bi_sv_GW at 900 eV": 2.598}}, {"distance_Å": 1.8, "all_electrons_eV": 1.384, "VASP_eV": {"He and Bi at 400 eV": 1.413, "He and Bi_d at 400 eV": 1.396, "He_GW and Bi_sv_GW at 900 eV": 1.383}}]}, "run_times": ["a free atom's levels in PySCF, in r²SCAN and then Hartree–Fock, to choose its frozen core, 2 runs (1 atoms): 2 to 11 s each on 16 vCPUs (AMD EPYC, Intel Xeon).", "all-electron runs of a free atom in PySCF: a search of its configurations in r²SCAN, and then LDA, PBE0, ωB97M-V, Hartree–Fock, MP2 and CCSD(T), 2 runs (1 atoms): 6 to 87 s each on 16 vCPUs (AMD EPYC).", "all-electron runs of the pair at each distance in PySCF: a search of its configurations in r²SCAN, and then LDA, PBE0, ωB97M-V, Hartree–Fock, MP2 and CCSD(T) (2 atoms): 810 s on 32 vCPUs (AMD EPYC).", "a search of the pair's configurations, in all-electron Hartree–Fock in PySCF (2 atoms): 499 s on 16 vCPUs (AMD EPYC).", "all-electron r²SCAN single points without spin in PySCF, of the pair and its atoms (2 atoms): 64 s on 16 vCPUs (AMD EPYC)."]}